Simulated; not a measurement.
{"formula": "TiVCrFe", "space_group": "P4mm", "property": "orbital make-up of the electronic states", "method": {"name": "r²SCAN, with Löwdin's projections of the states", "program": "our DFT code", "known_error": "In our tests on 61 crystals, our DFT code and VASP agreed within 0.05 eV on a centre and 1 point on a share nine times in ten, but another choice of orbitals often changes a share by 10 to 60% of itself, and typically moves a centre by 0.1 eV, or by 0.3 for an early metal's d and 0.7 for a metal's p."}, "notes": ["Our DFT code projects the states on free atoms' orbitals, made orthogonal by Löwdin's method, and our own script averages over energy, so counts and shares are approximate.", "A shell's centre is the mean energy of the middle 80% of its filled states, over all its element's atoms, and its marks are the means around their 10% and 90% points. Its count includes its share of the bonds, so a formally empty shell has one too.", "Energies are from the Fermi level, and states are counted down to −12 eV, or −17 for Ti 3d, V 3d and Cr 3d. A shell may have gaps between its marks, so its centre is a mean and needn't be a level. Weight in a distant band can pull a mark far out, and the centre too.", "Densities of states are of both spins, and are converged to about 5%, except beside narrow peaks and in dips. Those at the Fermi level are averaged over about 0.1 eV, so beside a steep edge they take in its tail.", "The rest of the states lies in shells that aren't named, such as most elements' outer s, or in no orbital, as between the atoms. Most metals' empty p shells aren't projected on, so their neighbours' counts and shares take in part of that weight.", "The remaining notes are on the crystal's structure and ground state.", "r²SCAN puts the magnetic metals Cr, Fe and Co too low in energy beside many of their compounds, so one that has been made can seem unstable, most of all where that element is among its competing phases.", "r²SCAN can give a metal moments that are too large, or that the real one lacks, and can choose the wrong order."], "values": {"filled_shells": {"Ti 3d": {"electrons_per_atom": 2.9, "centre_eV": -1.7, "lower_mark_eV": -3.5, "upper_mark_eV": -0.4}, "V 3d": {"electrons_per_atom": 3.9, "centre_eV": -1.94, "lower_mark_eV": -3.5, "upper_mark_eV": -0.6}, "Cr 3d": {"electrons_per_atom": 5.2, "centre_eV": -1.62, "lower_mark_eV": -3.1, "upper_mark_eV": -0.5}, "Fe 3d": {"electrons_per_atom": 6.8, "centre_eV": -2.39, "lower_mark_eV": -3.7, "upper_mark_eV": -0.8}}, "states_at_the_fermi_level_per_eV_per_atom": 0.68, "mean_states_per_eV_per_atom_in_ranges_from_the_fermi_level": {"−1.5 to 0 eV": 1.32, "−0.3 to 0 eV": 0.87, "0 to 0.3 eV": 0.6, "0 to 1.5 eV": 0.76}, "shares_at_the_fermi_level_percent": {"Ti 3d": 24, "Cr 3d": 23, "Fe 3d": 18, "V 3d": 17, "the rest": 17}, "states_at_the_fermi_level_per_eV_per_atom_of_its_element": {"Ti 3d": 0.65, "V 3d": 0.46, "Cr 3d": 0.62, "Fe 3d": 0.5}}, "structure": {"cell": {"a": 2.979, "c": 5.974}, "sites": [["Ti", "1a", 0, 0, 0], ["V", "1a", 0, 0, 0.4966], ["Cr", "1b", 0.5, 0.5, 0.7372], ["Fe", "1b", 0.5, 0.5, 0.2605]], "relaxed_in": "r²SCAN", "starting_structure": "a calculated one from the Alexandria database"}, "ground_state": {"method": "r²SCAN", "program": "our DFT code", "energy_above_hull_meV_per_atom": 56, "magnetic_order": "ferrimagnetic"}, "notes_on_the_results": {"notes": ["Within 1.5 eV of the Fermi level the density of states, per eV and atom and averaged over about 0.1 eV, is highest (1.72) at −0.95 eV. Within 1.5 eV of the Fermi level it is lowest (0.52) at +0.40 eV."]}, "run_times": {"this_property": ["Our DFT code, r²SCAN single point with density of states (4 atoms, 864 k-points, 5,324-point k-mesh for the density of states, spin-polarised): 1.8 min on 4 vCPUs (Intel Xeon)."]}}